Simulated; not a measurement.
{"formula": "Sr2InAlO5", "space_group": "Cmc2_1", "property": "piezoelectric response", "method": {"name": "r²SCAN, from the Berry phases and stresses of strained cells, the Born charges and the vibrations at Γ, at 0 K", "program": "dft", "known_error": "In our tests of r²SCAN on three crystals like wurtzite, d₃₃ was 2 to 20% from the measured one, and a soft crystal's coefficients, or those whose electrons' and atoms' parts largely cancel, can be much further off."}, "notes": ["The coefficients are the independent ones of one domain, in Voigt's notation, with x along a and y in the plane of a and b. e is for a held strain, and d for a free crystal. Both change sign in the inverted crystal.", "The remaining notes are on the crystal's structure and ground state.", "The gap in r²SCAN is typically 20 to 30% too narrow, by our tests."], "values": {"largest_longitudinal_e_C_per_m2": 0.75, "largest_longitudinal_d_pC_per_N": 11.0, "largest_shear_d_pC_per_N": 10.0, "size_of_hydrostatic_d_pC_per_N": 6.5, "largest_longitudinal_g_mV_m_per_N": 107, "largest_thickness_coupling_k2_percent": 6.0, "largest_shear_thickness_coupling_k2_percent": 4.1, "largest_clamped_film_e31f_C_per_m2": 0.4, "largest_harvesting_figure_GPa": 1.6, "e_C_per_m2": {"e15": 0.06, "e24": 0.35, "e31": -0.07, "e32": 0.37, "e33": 0.75}, "d_pC_per_N": {"d15": 1.0, "d24": 5.8, "d31": -1.3, "d32": -3.1, "d33": 11.0}, "elastic_constants_GPa": {"C11": 240, "C12": 65.8, "C13": 41.7, "C22": 94.1, "C23": 68.7, "C33": 93.3, "C44": 60.2, "C55": 60.1, "C66": 72.2}}, "structure": {"cell": {"a": 3.3, "b": 14.096, "c": 10.668}, "sites": [["Sr", "4a", 0, 0.1026, 0], ["Sr", "4a", 0, 0.137, 0.3526], ["In", "4a", 0, 0.2121, 0.6424], ["Al", "4a", 0, 0.4506, 0.2368], ["O", "4a", 0, 0.043, 0.6626], ["O", "4a", 0, 0.287, 0.0092], ["O", "4a", 0, 0.3243, 0.2738], ["O", "4a", 0, 0.3596, 0.6702], ["O", "4a", 0, 0.4971, 0.8843]], "relaxed_in": "r²SCAN", "starting_structure": "a calculated one from the Alexandria database"}, "ground_state": {"method": "r²SCAN", "program": "dft", "energy_above_hull_meV_per_atom": 66, "magnetic_order": "none"}, "notes_on_the_results": {"notes": ["The longitudinal e is largest in size along c, at +0.75 C/m². Of that, 0.00 comes from the electrons with the atoms held, and +0.75 from the atoms' shifts, to which the vibration at 91 cm⁻¹ (70% Sr and 19% In, by kinetic energy) gives +0.47.", "A plate's most nearly longitudinal thickness vibration has a coupling k² of up to 6.0%, with the plate's normal along c. Along it, the static permittivity with the cell held is 10.7, and the stiffness against stretching is 93 GPa. A shear thickness vibration's k² is up to 4.1%, with the normal along (x, y, z) = (0.47, 0.00, 0.88). Its motion is along (x, y, z) = (−0.66, 0.00, 0.75), with an e of 0.45 C/m² in size and a stiffness at zero field of 50.1 GPa. The static permittivity along that normal is 10.8.", "In a film that its substrate holds in the plane, the transverse coefficient e₃₁,f, which is the charge on its faces for a stretch in the plane, is up to 0.40 C/m² in size, with the film's normal along c. With that normal, e₃₁,f is −0.40 C/m² for a stretch along (x, y, z) = (1.00, 0.00, 0.00), against −0.18 for one across that. Of the −0.40, +0.11 comes from the electrons with the atoms held, and −0.51 from the atoms' shifts. The harvesting figure e₃₁,f²/ε is up to 1.6 GPa, with the normal along c, where the film's relative permittivity is 11.4.", "In size, the largest longitudinal d is 11.0 pC/N, along c. The largest voltage coefficient g of a plate with electrodes on its faces, which is d over the free crystal's permittivity, both along its normal, is 107 mV m/N, along c. The largest shear coefficient of any cut is 10.0 pC/N in size, with the field along (x, y, z) = (0.00, 0.67, 0.74), and the shear in a plane that contains the field. The hydrostatic coefficient, which is the polarisation that an equal pressure on all sides gives, is 6.5 pC/N in size. The least principal strain coefficient for a field along the polar axis is too unsure to count as a result, since a small error in the forces would change it by more than a quarter. The smaller entries of d are as uncertain, though the largest is firm.", "Those oversensitive figures came out as follows: the least principal strain coefficient −3.1 pC/N."]}, "run_times": {"this_property": ["r²SCAN DFPT Γ-point phonons, permittivity and Born charges with their ground state (18 atoms, 81 k-points, further k-points of its own for the field's response): 2.3 min on 16 vCPUs (Intel Xeon).", "r²SCAN single point with Berry-phase polarisation (18 atoms, 192 k-points): 70 s on 4 vCPUs (Intel Xeon).", "r²SCAN single point with Berry-phase polarisation, 6 runs (18 atoms, 192 k-points): 8 to 31 s each on 16 vCPUs, summing to 1.8 min.", "Together these used 71 vCPU-minutes."]}}